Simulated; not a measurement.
{"formula": "ZrCuAl", "space_group": "Imma", "property": "magnetic ground state among collinear orders", "method": {"name": "r²SCAN", "program": "dft", "known_error": "On metals with no moment on V to Ni or in an f shell in our tests, it told rightly whether a magnet has a net moment or is an antiferromagnet in 4 of 7, gave moments to 7 of 18 that have no magnetic order, and made weak magnets' moments several times too large. Its competing phases and elements may have used any of our builds. Put on one zero, their energies agreed within 0.13 meV per atom in nine of ten, but about one magnetic run in fifty ended in another state."}, "notes": ["The moments are spins alone, and a site's is that within a sphere whose radius is about 0.4 of its atom's shortest bond.", "r²SCAN can give a metal moments that are too large, or that the real one lacks, and can choose the wrong order."], "caution": "Some of these results are doubtful; see the notes after them.", "structure": {"cell": {"a": 5.16, "b": 5.242, "c": 7.204}, "sites": [["Zr", "4e", 0, 0.25, 0.6248], ["Cu", "4c", 0.25, 0.25, 0.25], ["Al", "4a", 0, 0, 0]], "relaxed_in": "r²SCAN", "starting_structure": "a calculated one from the Materials Project"}, "values": {"magnetic_order": "ferromagnetic", "kind_of_order_is_decided_in_this_method": true, "net_moment_μB_per_formula_unit": 1.05, "magnetisation_T": 0.25, "site_moments_μB": {"Zr": 0.6, "Cu": 0.06}, "spin_polarisation_at_fermi_level_percent": -3, "list_of_orders": [{"order": "parallel spins", "energy_meV_per_magnetic_atom": 0}, {"order": "spins opposed in half of the Zr–Zr pairs at 3.15 Å, none at 3.18 Å and all at 6.01 Å", "energy_meV_per_magnetic_atom": 32}, {"order": "spins opposed in half of the Zr–Zr pairs at 3.15 Å, none at 3.18 Å and none at 6.01 Å (0.5 μB on Zr)", "energy_meV_per_magnetic_atom": 34}, {"order": "spins opposed in none of the Zr–Zr pairs at 3.15 Å, half at 3.18 Å and half at 6.01 Å (0.5 μB on Zr)", "energy_meV_per_magnetic_atom": 34}, {"order": "spins opposed in all of the Zr–Zr pairs at 3.15 Å, none at 3.18 Å and none at 6.01 Å (0.4 μB on Zr)", "energy_meV_per_magnetic_atom": 47}]}, "ground_state": {"method": "r²SCAN", "program": "dft", "energy_above_hull_meV_per_atom": 17}, "notes_on_the_results": {"notes": ["By their coarse meshes of k-points, the list's energies can be several meV off.", "The polarisation is averaged over about 0.1 eV, and is negative since it favours the minority spin.", "The crystal lies 17 meV per atom above another structure of this formula, one from Alexandria in space group P-62m.", "This is the lowest state found from 12 collinear starts. The list's distances and energies, per Zr, are from rougher runs with fewer k-points, on the structure relaxed from parallel spins. With the two compared states relaxed and with the full k-points, the best other state lies 28 meV per Zr higher. The list leaves out further states, from +63 up."]}}